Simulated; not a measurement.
{"formula": "Tl2NdTbSe4", "space_group": "P2/m", "property": "electric field gradients and quadrupole couplings", "method": {"name": "r²SCAN+rVV10", "program": "our DFT code", "known_error": "In our tests on 74 crystals, 83 quadrupole couplings of various elements lay typically 10% from the measured ones, and within 25% four times in five, though small ones can be far off."}, "notes": ["The gradients are for atoms at rest. Vzz is the tensor's principal value of largest size. A site's number counts its element's sites in the structure's order.", "Spin–orbit coupling is left out, which can move the gradients at and beside Tl. In our tests it moved some heavy elements' by next to nothing, and Bi's in Bi₂Se₃ by over half.", "We haven't compared a gradient at Tl1 and Tl2 with measurement, so the known error doesn't cover it.", "The remaining notes are on the crystal's structure and ground state.", "Nd and Tb are calculated as trivalent, with their 4f electrons held in the core, so those moments and levels are left out. Their PAW files are pslibrary's, regenerated with an added f projector that was set by agreement with VASP.", "The gap in r²SCAN+rVV10 is typically 20 to 30% too narrow, by our tests.", "The ground state's values with spin–orbit coupling are our DFT code's without it, plus the changes that VASP finds in r²SCAN, since our DFT code can't add it with our PAW files that hold 4f electrons in the core."], "values": {"sites": {"Tl1": {"Vzz_1e21_V_per_m2": -5.19, "asymmetry": 0.04}, "Tl2": {"Vzz_1e21_V_per_m2": -5.76, "asymmetry": 0.05}, "Nd": {"Vzz_1e21_V_per_m2": null}, "Tb": {"Vzz_1e21_V_per_m2": null}, "Se1": {"Vzz_1e21_V_per_m2": 2.78, "asymmetry": 0.47, "Vzz_axis": "at 47° to its shortest bond (to Tb)"}, "Se2": {"Vzz_1e21_V_per_m2": 2.14, "asymmetry": 0.73, "Vzz_axis": "at 53° to its shortest bond (to Tb)"}}}, "structure": {"cell": {"a": 7.299, "b": 4.212, "c": 8.054, "beta": 107.56}, "sites": [["Tl", "1a", 0, 0, 0], ["Tl", "1e", 0.5, 0.5, 0], ["Nd", "1f", 0, 0.5, 0.5], ["Tb", "1g", 0.5, 0, 0.5], ["Se", "2m", 0.2441, 0, 0.7118], ["Se", "2n", 0.2705, 0.5, 0.2915]], "relaxed_in": "r²SCAN+rVV10", "starting_structure": "a calculated one from the Alexandria database"}, "ground_state": {"method": "r²SCAN+rVV10", "program": "our DFT code", "energy_above_hull_meV_per_atom": 3, "magnetic_order_without_4f_moments": "none"}, "notes_on_the_results": {"notes": ["In 10²¹ V/m², Vzz comes out as +2.37 (asymmetry 0.55) at Nd and +1.65 (asymmetry 0.31) at Tb. That isn't given as a value, since the 4f electrons are frozen as a round shell, which leaves out their own gradient.", "By Löwdin's projections, Se1's p orbital along the axis of Vzz holds 1.54 electrons, and the two across it 1.57 each on average; Se2's p orbital along the axis of Vzz holds 1.54 electrons, and the two across it 1.58 each on average. These counts move charge from anions to cations, so they compare only between sites with like neighbours, and to about 0.03 electron. In our tests an imbalance of under 0.2 electron followed the gradient poorly."]}, "run_times": {"this_property": ["Our DFT code, r²SCAN+rVV10 single point with electric field gradients (8 atoms, 168 k-points): 39 s on 4 vCPUs (Intel Xeon).", "Our DFT code, r²SCAN+rVV10 single point (8 atoms, 168 k-points): 48 s on 4 vCPUs (Intel Xeon).", "Together these used 5.8 vCPU-minutes."]}}